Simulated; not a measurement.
{"formula": "MnFe4B2P", "space_group": "I4/mcm", "property": "magnetic moments under pressure", "method": {"name": "r²SCAN, from cells of slightly less and more volume with the shape and atoms relaxed, at 0 K", "program": "dft", "known_error": "In our tests of r²SCAN on three strongly magnetic metals, the net moment's fall with pressure was within 12% of the measured one in two of them, but three times too small in YFe₂, and in 29 crystals whose d ln m/d ln V was 1 or more, another meta-GGA found no magnetic order in half, and typically differed by a factor of two in the rest."}, "notes": ["The remaining notes are on the crystal's structure and ground state.", "r²SCAN puts the magnetic metals Cr, Fe and Co too low in energy beside many of their compounds, so one that has been made can seem unstable, most of all where that element is among its competing phases.", "r²SCAN can give a metal moments that are too large, or that the real one lacks, and can choose the wrong order."], "values": {"log_moment_slope_with_log_volume": 1.33, "hydrostatic_bulk_modulus_GPa": 195}, "structure": {"cell": {"a": 5.515, "c": 10.255}, "sites": [["Mn", "4c", 0, 0, 0], ["Fe", "16l", 0.1686, 0.6686, 0.1407], ["B", "8h", 0.3829, 0.8829, 0], ["P", "4a", 0, 0, 0.25]], "relaxed_in": "r²SCAN", "starting_structure": "a calculated one from the Materials Project"}, "ground_state": {"method": "r²SCAN", "program": "dft", "energy_above_hull_meV_per_atom": 38, "magnetic_order": "ferromagnetic"}, "notes_on_the_results": {"notes": ["With 2% less and more volume (steps of 0.02 in ln V), and the shape and atoms relaxed, in the same magnetic order, the pressure changes by +4.03 and −3.75 GPa, which is a bulk modulus of 195 GPa. Each 1% of volume changes a by 0.34% and c by 0.31%.", "The integral of the spin density's size, which is 1.58 μB per atom, changes by −2.80% when squeezed and by +2.54% when stretched, so d ln m/d ln V is 1.33. The net moment changes by −0.315 and +0.278 μB per formula unit."]}, "run_times": {"this_property": ["r²SCAN relaxation in a fixed cell, 7 runs (16 atoms, 600 k-points, spin-polarised): from 22 s (3 steps) to 39 s (4 steps) on 16 vCPUs (AMD EPYC), summing to 3.4 min."]}}